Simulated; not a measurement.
{"formula": "ZnF2", "space_group": "P4_2/mnm", "property": "the cohesive energy, and the share of it that comes from correlation", "method": {"name": "AFQMC on cohesion, starting from the crystal as relaxed in r²SCAN", "program": "Our DFT code; VASP 6.6.1", "as_run": ["Our DFT code calculated the energy by auxiliary-field quantum Monte Carlo (AFQMC) for the structure that r²SCAN relaxed, in a supercell of 12 atoms at one k-point, with a basis made from PBEsol's orbitals. VASP carried it to the infinite crystal by the random-phase approximation (RPA) on Hartree–Fock orbitals."], "by_quantity": ["cohesive energy: AFQMC"], "in_general": "Auxiliary-field quantum Monte Carlo (AFQMC), without a constraint, in a supercell of up to 168 electrons, carried to the infinite crystal by Hartree–Fock and the random-phase approximation (RPA). It leaves out vibrations and spin–orbit coupling. Our DFT code does the random walk, with harder atomic datasets than a ground state's, at their own cutoff. VASP gives Hartree–Fock and the RPA. Our own scripts choose the supercells, extrapolate in the basis and the k-mesh, and add the parts.", "caveats": ["The error is judged from tests against measurements, the walk's noise and the supercell's shape."]}, "notes": ["Our DFT code calculated the energy by auxiliary-field quantum Monte Carlo (AFQMC) for the structure that r²SCAN relaxed, in a supercell of 12 atoms at one k-point, with a basis made from PBEsol's orbitals. VASP carried it to the infinite crystal by the random-phase approximation (RPA) on Hartree–Fock orbitals.", "The error is judged from tests against measurements, the walk's noise and the supercell's shape. Much of it cancels between two forms of one formula, whose corrections have differed by about 0.02 eV per atom in our runs. The walk had 338 orbitals, and was carried to a complete basis by walking with more for each electron in a cell of 6 atoms. The last part of that way is by a rule that we fitted on smaller crystals and free atoms. It adds 0.43 eV per atom to the crystal's energy, which the free atoms' calculated part largely cancels."], "caution": "Some of these results are doubtful; see the notes after them.", "values": {"cohesive_energy_by_AFQMC_in_eV_per_atom": 3.65, "correction_by_AFQMC_to_the_cohesive_energy_in_eV_per_atom": -0.02, "share_of_the_cohesive_energy_that_comes_from_correlation_in_%": 27}, "structure": {"cell": {"a": 4.704, "c": 3.126}, "sites": [["Zn", "2a", 0, 0, 0], ["F", "4f", 0.3032, 0.3032, 0]], "relaxed_in": "r²SCAN", "starting_structure": "a measured one from the Crystallography Open Database"}, "notes_on_the_results": {"notes": ["Cohesive energy by AFQMC: 3.65 ± 0.11 eV per atom, from free atoms that are calculated in the same way, without zero-point motion.", "r²SCAN itself gives 3.67 eV per atom, so the correction by AFQMC is −0.02 ± 0.11.", "That correction is no more than its error, so it doesn't settle whether the two methods disagree.", "On the same structure, Hartree–Fock gives 2.67 eV per atom, and with the RPA's correlation on its orbitals it gives 3.46. The walk adds 0.19 to that, since the RPA overstates the free atoms' correlation more than the crystal's. So correlation gives 27 ± 2% of the cohesive energy."], "on_the_method": {"uncertainty_of_the_calculation": {"cohesive energy": "0.11 eV per atom"}}}, "run_times": {"this_calculation": ["Our DFT code, PBEsol ground state (6 atoms, 36 k-points): 3 s on 4 vCPUs (Intel Xeon).", "Our DFT code, free-projection AFQMC energy with its PBEsol orbitals, 3 runs (1 k-point): from 4.2 min (6 atoms, 52 correlated electrons, 169 orbitals, statistical error of 1.2 meV per atom) to 39 min (12 atoms, 104 correlated electrons, 338 orbitals, statistical error of 0.9 meV per atom) on 32 vCPUs, summing to 59 min."]}}